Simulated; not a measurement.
{"formula": "HgS", "space_group": "P6_3/m", "property": "vacancy", "of": {"defect": "S vacancy", "charge": 0}, "method": {"name": "r²SCAN+rVV10 supercell, relaxed in a fixed cell", "program": "dft", "known_error": "In 25 pure metals the vacancy's energy was 0.3 eV from the measured one on average and up to 1.1 eV off, and five vacancies other than O's in compounds with a gap were 0.2 to 1.1 eV too low; no alloy or metallic compound was checked, and of magnetic compounds only two oxides, whose O vacancies were 0.3 and 0.9 eV too high."}, "notes": ["Only the neutral defect was calculated, though in a crystal with a gap a charged one may cost less.", "The values leave out spin–orbit coupling."], "caution": "The crystal's structure or ground state is in some doubt; see the notes after the results.", "structure": {"cell": {"a": 10.221, "c": 4.07}, "sites": [["Hg", "6h", 0.0651, 0.3706, 0.25], ["S", "6h", 0.0975, 0.6749, 0.25]], "relaxed_in": "r²SCAN+rVV10", "starting_structure": "a calculated one from the Alexandria database"}, "values": {"formation_energy_with_its_atom_put_in_its_element_eV": null, "element_as": null, "change_of_net_moment_muB": null}, "ground_state": {"method": "r²SCAN+rVV10", "program": "dft", "energy_above_hull_meV_per_atom": 139, "magnetic_order": "none"}, "notes_on_the_results": {"notes": ["Its energy isn't settled. Of the 30 atoms over 5.0 Å away, it moves 25 by more than the 0.5 Å that is allowed. The largest such move is Hg's 1.33 Å, so the supercell may be too small for it, or the crystal unstable. The crystal itself has a lower form, into which the defect lets it relax. With the atom put back, the supercell of 48 atoms relaxes to 24 meV per atom under the crystal, or 1.13 eV in all. There Hg has moved furthest, by 1.14 Å, and to within 0.1 Å the space group is P1. In a supercell of 48 atoms that repeats every 10.2 Å, the calculation gave 0.72 eV for the vacancy, against orthorhombic S₈ (space group Fddd). The vacancy is set against the supercell relaxed without it, which lies 1.13 eV under the undistorted crystal. A lone vacancy's energy in this crystal may be very different, so nothing here counts as a value. A learned potential (PET-OMat) gave DFT its first guess.", "The remaining notes are on the crystal's structure and ground state.", "The crystal lies 139 meV per atom above another structure of this formula, a measured one (COD 9012082) in space group P3_221.", "In r²SCAN+rVV10, a gap as narrow as this crystal's is often half the real one, or less."]}, "run_times": {"this_property": ["The learned potential PET-OMat, relaxations of a supercell with a vacancy (47 atoms, 1 defect position): 61 s on 16 vCPUs (AMD EPYC).", "r²SCAN+rVV10 relaxation in a fixed cell, 4 runs (18 k-points): from 55 s (47 atoms, 6 steps) to 4.1 min (47 atoms, 15 steps) on 16 vCPUs, summing to 8.5 min.", "r²SCAN+rVV10 single point, 4 runs: from 13 s (12 atoms, 576 k-points) to 9.0 min (47 atoms, 144 k-points) on 16 vCPUs, summing to 15 min.", "r²SCAN+rVV10 single point (12 atoms, 72 k-points): 9 s on 4 vCPUs (AMD EPYC).", "Together these used 6.4 vCPU-hours.", "Its runs, timed or not, include those on the perfect crystal, but not any shared ones behind its element's energy."]}}